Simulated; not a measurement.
{"series": "CHC(O)CCO*, on the clean faces of conductors", "what_changes": "the face", "about": "These values are gathered from the members' own records, and the series may have further members that aren't given here. A pair of members is compared in the methods that have both. The methods disagree on it if two put it in opposite orders, each by more than any stated margin, and it's otherwise too close to tell if one is within that margin. Signs are counted likewise. A percentage is null where the mean size is within the margin. Agreement between methods doesn't show that they're right.", "quantities": [{"quantity": "the energy of 4 CH4(g) + 2 H2O(g) → CHC(O)CCO* + 9.5 H2(g), in eV", "methods_and_checks": ["Plane-wave PAW DFT. rev-vdW-DF2 made the structures and vibrations, from starts that learned potentials proposed, and r²SCAN+rVV10, optB88-vdW and RPBE are single points on those structures. optB88-vdW is close kin to rev-vdW-DF2, so their agreement shows little, and RPBE has no dispersion, so it binds large fragments too weakly. A star marks what is adsorbed. Each fragment is alone in its cell on a clean face, where a film that grows is crowded and rough. Energies are electronic, with no zero-point energy unless they say so. Against 9 binding energies of H, O and small molecules on Ru, Rh and Ir, derived from measurements, the mean absolute error was 0.33 eV (29% of the mean size) in rev-vdW-DF2, 0.49 (43%) in r²SCAN+rVV10, 0.33 (29%) in optB88-vdW and 0.29 (25%) in RPBE. In rev-vdW-DF2, all of them were too strong. RPBE's error is mostly that of NH₃ and two alkanes, which it binds too weakly or not at all. In rev-vdW-DF2, 7 differences between them of over 0.2 eV (0.61 on average) were 25% off, and 100% had the right sign. So rev-vdW-DF2 missed our pass mark (0.2 eV and 25%, with differences under 50% off and 85% right in sign). Trends between faces are barely tested. No measured case had a halogen, a precursor or a large ligand, or was on Mo or a compound."], "members": [{"member": "Ir(100)", "rev-vdW-DF2": 4.84, "r²SCAN+rVV10": 5.43, "optB88-vdW": 4.82, "RPBE": 6.41}, {"member": "Ir(211)", "rev-vdW-DF2": 5.13, "r²SCAN+rVV10": 5.61, "optB88-vdW": 5.16, "RPBE": 6.85}], "agreement": {"margin": 0.05, "all methods but RPBE": {"on_each_member's_sign": {"agree": 2, "disagree": 0}, "on_each_pair's_order": {"agree": 1, "disagree": 0}}, "all methods": {"on_each_member's_sign": {"agree": 2, "disagree": 0}, "on_each_pair's_order": {"agree": 1, "disagree": 0}}, "r²SCAN+rVV10 against rev-vdW-DF2": {"on_each_member's_sign": {"agree": 2, "disagree": 0}, "on_each_pair's_order": {"agree": 1, "disagree": 0}, "mean_difference": 0.535, "mean_absolute_difference_as_percent_of_the_mean_size": 10.7, "mean_absolute_difference_in_changes_between_members_as_percent_of_their_mean_size": 37.9}, "optB88-vdW against rev-vdW-DF2": {"on_each_member's_sign": {"agree": 2, "disagree": 0}, "on_each_pair's_order": {"agree": 1, "disagree": 0}, "mean_difference": 0.005, "mean_absolute_difference_as_percent_of_the_mean_size": 0.5, "mean_absolute_difference_in_changes_between_members_as_percent_of_their_mean_size": 17.2}, "RPBE against rev-vdW-DF2": {"on_each_member's_sign": {"agree": 2, "disagree": 0}, "on_each_pair's_order": {"agree": 1, "disagree": 0}, "mean_difference": 1.65, "mean_absolute_difference_as_percent_of_the_mean_size": 33.0, "mean_absolute_difference_in_changes_between_members_as_percent_of_their_mean_size": 51.7}}}]}